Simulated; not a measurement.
{"material": "ZnO/Mg₀.₂₅Cd₀.₀₆₂₅Zn₀.₆₈₇₅O on GaN(0001)", "family": "junctions of wurtzite nitrides and oxides", "design": {"substrate": "GaN", "face": "0001", "first": "ZnO", "second": "Mg0.25Cd0.0625Zn0.6875O"}, "junction": "ZnO/Mg₀.₂₅Cd₀.₀₆₂₅Zn₀.₆₈₇₅O on GaN(0001)", "substrate": "GaN", "face": "0001", "method": "VASP. Each layer is strained to the substrate's lattice and relaxed in r²SCAN+rVV10. Its band edges are HSE06's, plus the shift that spin–orbit coupling gives the valence edge in r²SCAN. A superlattice of the two, relaxed in r²SCAN, lines them up. An alloy's conduction edge is the centre of its lowest unfolded valley.", "check_against_measurements": {"summary": "Against ten measured wurtzite junctions, all with GaN or ZnO as one side, changes in the barrier for holes were worse than predicting none. That comes from ScAlN on GaN, which missed a second-hand value (Jin et al., 2020, as quoted by Lonergan et al., 2026) by 0.79 eV. Our DFT code gives the same barrier within 0.01, and the cause is unchecked. Scandium was left out of these rules after that was seen. The other nine missed by 0.07 on average, where their measured barriers average only 0.11 and none is over 0.25, so they miss the bar too. Of four barriers for electrons, two came out at about half the measured value, and one at over twice it. Larger barriers are unchecked, and the gaps weren't scored.", "properties": {"barrier for electrons": {"bar": "missed, with only four measured junctions against the six needed, which were 0.18 eV off on barriers that average 0.33", "least_change_taken_as_resolved": "0.35 eV"}, "barrier for holes": {"bar": "missed, with an error in a change of 0.25 eV, or 0.09 without one junction with scandium, where predicting no change has 0.17 and the bar is half of that", "least_change_taken_as_resolved": "0.35 eV"}}, "failed": {"barrier for holes, counting one junction with scandium, which was then left out of the family": "an error in a change of 0.25 eV, against a bar of 0.09 and 0.17 for predicting no change"}}, "limits": "The atoms are at rest and the interfaces abrupt. Each layer is taken as coherent and uniform, whether or not it could be grown so. This method's gaps are mostly too small, by up to about 0.3 eV in cubic III–V compounds, 0.5 in cubic II–VI ones and 0.9 in ZnO, so it can close a narrow gap that is really open. On this polar face the layers' polarisation gives them fields. The barriers are the steps at the interfaces, without those. An alloy's small cell can split its top valence bands without any strain, which lifts its valence edge. The small cell also mixes the valleys, so the conduction edge can lie 0.3 eV above the cell's lowest level, and is then uncertain by about 0.1. The line-up is the mean over two cuts of the alloy's cell, of which the first is shown.", "definition": "A barrier is the step in energy that a carrier meets in passing from the first layer into the second, as the mean of the superlattice's two interfaces. For electrons it is the second layer's conduction edge less the first's, and for holes the first layer's valence edge less the second's.", "barriers_eV": {"HSE06": {"electrons": 0.146, "holes": 0.241}, "HSE06 with spin–orbit coupling": {"electrons": 0.146, "holes": 0.249}}, "alignment_as_calculated": "of type I, with both carriers in the first layer, though its smaller barrier is near enough to zero for the method's error to change the type", "fields_along_0001_in_the_superlattices_layers_MV_per_cm": [0.1, -0.9], "first_layer": {"material": "ZnO", "cell": "four atoms", "unstrained_a_by_Vegards_law_A": 3.228, "mean_strain_in_plane_percent": -1.43, "strain_along_growth_axis_percent": 1.45, "mean_tensile_stress_in_plane_GPa": -3.3, "mean_bond_lengths_A": {"Zn–O": 1.96}, "band_gap_eV": {"HSE06": 2.476, "HSE06 with spin–orbit coupling": 2.459}, "HSE06_valleys_above_conduction_edge_eV": {"Γ": [0.0], "U": [4.8, 4.8, 4.8], "M": [5.43, 5.43, 5.43], "K": [6.59]}, "r2SCAN_splitting_of_top_two_valence_bands_eV": 0.031, "structure_before_relaxing": {"cell_A": [[3.182, 0.0, 0.0], [-1.591, 2.756, 0.0], [0.0, 0.0, 5.259]], "symbols": ["Zn", "O", "Zn", "O"], "positions_A": [[0.0, 1.837, 1.315], [0.0, 1.837, 3.287], [1.591, 0.919, 3.944], [1.591, 0.919, 0.657]]}, "structure_after_relaxing": {"cell_A": [[3.182, 0.0, 0.0], [-1.591, 2.756, 0.0], [0.0, 0.0, 5.29]], "symbols": ["Zn", "O", "Zn", "O"], "positions_A": [[0.0, 1.837, 1.333], [0.0, 1.837, 3.295], [1.591, 0.919, 3.978], [1.591, 0.919, 0.651]]}}, "second_layer": {"material": "Mg0.25Cd0.0625Zn0.6875O", "cell": "one special quasirandom structure of 32 atoms", "unstrained_a_by_Vegards_law_A": 3.253, "mean_strain_in_plane_percent": -2.18, "strain_along_growth_axis_percent": 1.89, "mean_tensile_stress_in_plane_GPa": -5.1, "mean_bond_lengths_A": {"Cd–O": 2.143, "Mg–O": 1.946, "Zn–O": 1.962}, "band_gap_eV": {"HSE06": 2.863, "HSE06 with spin–orbit coupling": 2.854}, "HSE06_valleys_above_conduction_edge_eV": {"Γ": [0.0], "U": [4.52, 4.47, 4.52], "M": [5.2, 5.1, 5.2], "K": [5.87]}, "r2SCAN_splitting_of_top_two_valence_bands_by_strain_and_the_cells_low_symmetry_eV": 0.031, "structure_before_relaxing": {"cell_A": [[6.364, 0.0, 0.0], [-3.182, 5.511, 0.0], [0.0, 0.0, 10.638]], "symbols": ["Mg", "O", "Zn", "O", "Zn", "O", "Cd", "O", "Zn", "O", "Zn", "O", "Mg", "O", "Zn", "O", "Zn", "O", "Zn", "O", "Zn", "O", "Mg", "O", "Zn", "O", "Zn", "O", "Mg", "O", "Zn", "O"], "positions_A": [[0.0, 1.837, 1.33], [0.0, 1.837, 3.324], [1.591, 0.919, 3.989], [1.591, 0.919, 0.665], [0.0, 1.837, 6.649], [0.0, 1.837, 8.643], [1.591, 0.919, 9.308], [1.591, 0.919, 5.984], [-1.591, 4.593, 1.33], [-1.591, 4.593, 3.324], [0.0, 3.674, 3.989], [0.0, 3.674, 0.665], [-1.591, 4.593, 6.649], [-1.591, 4.593, 8.643], [0.0, 3.674, 9.308], [0.0, 3.674, 5.984], [3.182, 1.837, 1.33], [3.182, 1.837, 3.324], [4.773, 0.919, 3.989], [4.773, 0.919, 0.665], [3.182, 1.837, 6.649], [3.182, 1.837, 8.643], [4.773, 0.919, 9.308], [4.773, 0.919, 5.984], [1.591, 4.593, 1.33], [1.591, 4.593, 3.324], [3.182, 3.674, 3.989], [3.182, 3.674, 0.665], [1.591, 4.593, 6.649], [1.591, 4.593, 8.643], [3.182, 3.674, 9.308], [3.182, 3.674, 5.984]]}, "structure_after_relaxing": {"cell_A": [[6.364, 0.0, 0.0], [-3.182, 5.511, 0.0], [0.0, 0.0, 10.696]], "symbols": ["Mg", "O", "Zn", "O", "Zn", "O", "Cd", "O", "Zn", "O", "Zn", "O", "Mg", "O", "Zn", "O", "Zn", "O", "Zn", "O", "Zn", "O", "Mg", "O", "Zn", "O", "Zn", "O", "Mg", "O", "Zn", "O"], "positions_A": [[-0.03, 1.868, 1.407], [-0.018, 1.848, 3.353], [1.583, 0.926, 4.012], [1.583, 0.927, 0.917], [-0.004, 1.849, 6.651], [-0.103, 1.884, 8.603], [1.597, 0.907, 9.465], [1.588, 0.906, 5.99], [-1.584, 4.556, 1.409], [-1.595, 4.576, 3.37], [0.013, 3.676, 4.047], [-0.003, 3.668, 0.642], [-1.596, 4.573, 6.629], [-1.591, 4.471, 8.568], [0.003, 3.675, 9.355], [0.015, 3.693, 5.997], [3.23, 1.845, 1.4], [3.193, 1.841, 3.36], [4.775, 0.908, 4.047], [4.796, 0.937, 0.631], [3.183, 1.848, 6.641], [3.288, 1.884, 8.593], [4.772, 0.924, 9.358], [4.773, 0.889, 5.999], [1.59, 4.604, 1.321], [1.585, 4.596, 3.292], [3.157, 3.677, 4.036], [3.191, 3.67, 0.637], [1.59, 4.583, 6.702], [1.592, 4.609, 8.674], [3.18, 3.671, 9.35], [3.161, 3.693, 5.99]]}}, "superlattice_before_relaxing": {"cell_A": [[6.364, 0.0, 0.0], [-3.182, 5.511, 0.0], [0.0, 0.0, 31.913]], "symbols": ["Zn", "O", "Zn", "O", "Zn", "O", "Zn", "O", "Zn", "O", "Zn", "O", "Zn", "O", "Zn", "O", "Zn", "O", "Zn", "O", "Zn", "O", "Zn", "O", "Zn", "O", "Zn", "O", "Zn", "O", "Zn", "O", "Zn", "O", "Zn", "O", "Zn", "O", "Zn", "O", "Zn", "O", "Zn", "O", "Zn", "O", "Zn", "O", "Mg", "O", "Zn", "O", "Zn", "O", "Cd", "O", "Zn", "O", "Zn", "O", "Mg", "O", "Zn", "O", "Zn", "O", "Zn", "O", "Zn", "O", "Mg", "O", "Zn", "O", "Zn", "O", "Mg", "O", "Zn", "O", "Mg", "O", "Zn", "O", "Zn", "O", "Zn", "O", "Zn", "O", "Zn", "O", "Zn", "O", "Zn", "O"], "positions_A": [[0.0, 1.837, 1.333], [0.0, 1.837, 3.295], [1.591, 0.919, 3.978], [1.591, 0.919, 0.651], [0.0, 1.837, 6.623], [0.0, 1.837, 8.585], [1.591, 0.919, 9.267], [1.591, 0.919, 5.94], [0.0, 1.837, 11.912], [0.0, 1.837, 13.875], [1.591, 0.919, 14.557], [1.591, 0.919, 11.23], [-1.591, 4.593, 1.333], [-1.591, 4.593, 3.295], [-0.0, 3.674, 3.978], [-0.0, 3.674, 0.651], [-1.591, 4.593, 6.623], [-1.591, 4.593, 8.585], [-0.0, 3.674, 9.267], [-0.0, 3.674, 5.94], [-1.591, 4.593, 11.912], [-1.591, 4.593, 13.875], [-0.0, 3.674, 14.557], [-0.0, 3.674, 11.23], [3.182, 1.837, 1.333], [3.182, 1.837, 3.295], [4.773, 0.919, 3.978], [4.773, 0.919, 0.651], [3.182, 1.837, 6.623], [3.182, 1.837, 8.585], [4.773, 0.919, 9.267], [4.773, 0.919, 5.94], [3.182, 1.837, 11.912], [3.182, 1.837, 13.875], [4.773, 0.919, 14.557], [4.773, 0.919, 11.23], [1.591, 4.593, 1.333], [1.591, 4.593, 3.295], [3.182, 3.674, 3.978], [3.182, 3.674, 0.651], [1.591, 4.593, 6.623], [1.591, 4.593, 8.585], [3.182, 3.674, 9.267], [3.182, 3.674, 5.94], [1.591, 4.593, 11.912], [1.591, 4.593, 13.875], [3.182, 3.674, 14.557], [3.182, 3.674, 11.23], [-0.03, 1.868, 17.275], [-0.018, 1.848, 19.222], [1.583, 0.926, 19.881], [1.583, 0.927, 16.786], [-0.004, 1.849, 22.52], [-0.103, 1.884, 24.472], [1.597, 0.907, 25.334], [1.588, 0.906, 21.858], [-1.584, 4.556, 17.278], [-1.595, 4.576, 19.239], [0.013, 3.676, 19.916], [-0.003, 3.668, 16.51], [-1.596, 4.573, 22.498], [-1.591, 4.471, 24.437], [0.003, 3.675, 25.224], [0.015, 3.693, 21.866], [3.23, 1.845, 17.269], [3.193, 1.841, 19.229], [4.775, 0.908, 19.916], [4.796, 0.937, 16.5], [3.183, 1.848, 22.51], [3.288, 1.884, 24.462], [4.772, 0.924, 25.227], [4.773, 0.889, 21.868], [1.59, 4.604, 17.19], [1.585, 4.596, 19.161], [3.157, 3.677, 19.905], [3.191, 3.67, 16.506], [1.59, 4.583, 22.571], [1.592, 4.609, 24.543], [3.18, 3.671, 25.219], [3.161, 3.693, 21.859], [-0.03, 1.868, 27.972], [-0.018, 1.848, 29.918], [1.583, 0.926, 30.578], [1.583, 0.927, 27.482], [-1.584, 4.556, 27.974], [-1.595, 4.576, 29.935], [0.013, 3.676, 30.612], [-0.003, 3.668, 27.207], [3.23, 1.845, 27.965], [3.193, 1.841, 29.925], [4.775, 0.908, 30.612], [4.796, 0.937, 27.196], [1.59, 4.604, 27.886], [1.585, 4.596, 29.858], [3.157, 3.677, 30.601], [3.191, 3.67, 27.203]]}, "superlattice_after_relaxing": {"cell_A": [[6.364, 0.0, 0.0], [-3.182, 5.511, 0.0], [0.0, 0.0, 31.913]], "symbols": ["Zn", "O", "Zn", "O", "Zn", "O", "Zn", "O", "Zn", "O", "Zn", "O", "Zn", "O", "Zn", "O", "Zn", "O", "Zn", "O", "Zn", "O", "Zn", "O", "Zn", "O", "Zn", "O", "Zn", "O", "Zn", "O", "Zn", "O", "Zn", "O", "Zn", "O", "Zn", "O", "Zn", "O", "Zn", "O", "Zn", "O", "Zn", "O", "Mg", "O", "Zn", "O", "Zn", "O", "Cd", "O", "Zn", "O", "Zn", "O", "Mg", "O", "Zn", "O", "Zn", "O", "Zn", "O", "Zn", "O", "Mg", "O", "Zn", "O", "Zn", "O", "Mg", "O", "Zn", "O", "Mg", "O", "Zn", "O", "Zn", "O", "Zn", "O", "Zn", "O", "Zn", "O", "Zn", "O", "Zn", "O"], "positions_A": [[0.004, 1.837, 1.321], [-0.001, 1.84, 3.289], [1.589, 0.921, 3.982], [1.59, 0.922, 0.616], [-0.001, 1.839, 6.637], [-0.001, 1.839, 8.602], [1.589, 0.921, 9.292], [1.59, 0.921, 5.948], [-0.001, 1.838, 11.951], [-0.0, 1.839, 13.916], [1.594, 0.918, 14.598], [1.589, 0.921, 11.258], [-1.592, 4.601, 1.318], [-1.593, 4.597, 3.287], [-0.006, 3.675, 3.983], [0.005, 3.679, 0.648], [-1.592, 4.595, 6.638], [-1.592, 4.595, 8.604], [-0.0, 3.676, 9.291], [-0.003, 3.676, 5.949], [-1.591, 4.594, 11.943], [-1.592, 4.596, 13.907], [-0.002, 3.681, 14.598], [-0.0, 3.674, 11.258], [3.176, 1.837, 1.32], [3.179, 1.84, 3.288], [4.771, 0.925, 3.983], [4.772, 0.915, 0.649], [3.181, 1.839, 6.638], [3.181, 1.839, 8.603], [4.772, 0.92, 9.291], [4.771, 0.922, 5.949], [3.182, 1.839, 11.943], [3.181, 1.84, 13.908], [4.768, 0.92, 14.596], [4.773, 0.92, 11.258], [1.591, 4.594, 1.35], [1.59, 4.595, 3.31], [3.185, 3.675, 3.984], [3.176, 3.679, 0.645], [1.59, 4.595, 6.633], [1.59, 4.595, 8.6], [3.18, 3.677, 9.29], [3.182, 3.676, 5.95], [1.59, 4.594, 11.946], [1.59, 4.595, 13.909], [3.182, 3.677, 14.594], [3.181, 3.676, 11.256], [-0.001, 1.838, 17.229], [0.0, 1.835, 19.183], [1.585, 0.926, 19.897], [1.579, 0.925, 16.561], [-0.009, 1.844, 22.507], [-0.106, 1.884, 24.461], [1.596, 0.907, 25.316], [1.588, 0.896, 21.867], [-1.584, 4.599, 17.242], [-1.59, 4.594, 19.211], [0.006, 3.665, 19.887], [-0.003, 3.662, 16.562], [-1.591, 4.56, 22.487], [-1.587, 4.47, 24.424], [0.005, 3.675, 25.212], [0.011, 3.684, 21.845], [3.18, 1.83, 17.234], [3.181, 1.834, 19.202], [4.778, 0.92, 19.888], [4.784, 0.928, 16.56], [3.189, 1.843, 22.5], [3.29, 1.884, 24.454], [4.772, 0.92, 25.202], [4.773, 0.882, 21.849], [1.584, 4.598, 17.227], [1.59, 4.594, 19.191], [3.175, 3.672, 19.884], [3.185, 3.675, 16.558], [1.59, 4.571, 22.539], [1.59, 4.609, 24.515], [3.178, 3.674, 25.198], [3.169, 3.686, 21.845], [-0.028, 1.855, 27.956], [-0.018, 1.851, 29.902], [1.586, 0.925, 30.552], [1.587, 0.924, 27.468], [-1.578, 4.551, 27.952], [-1.59, 4.578, 29.915], [0.012, 3.68, 30.6], [0.004, 3.657, 27.199], [3.234, 1.846, 27.946], [3.198, 1.848, 29.911], [4.776, 0.911, 30.602], [4.799, 0.933, 27.175], [1.592, 4.603, 27.875], [1.59, 4.598, 29.857], [3.17, 3.683, 30.595], [3.192, 3.672, 27.186]]}, "run_times": ["r²SCAN+rVV10 relaxation of a strained layer in VASP, 2 runs (4 to 32 atoms): 108 to 2,871 s each on 16 vCPUs (AMD EPYC).", "r²SCAN and HSE06 levels of a strained layer in VASP, 2 runs (4 to 32 atoms): 408 to 2,101 s each on 16 vCPUs (AMD EPYC).", "r²SCAN levels of a strained layer, without and with spin–orbit coupling, in VASP, 2 runs (4 to 32 atoms): 99 to 1,157 s each on 16 vCPUs (AMD EPYC).", "r²SCAN relaxation of the superlattice in VASP, 2 runs (96 atoms): 1,857 to 2,976 s each on 60 vCPUs (AMD EPYC)."]}